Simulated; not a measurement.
{"formula": "GaH2P3O10", "space_group": "P2_1/c", "property": "relaxed structure and formation energy", "method": {"name": "r²SCAN", "program": "dft", "known_error": "On oxides and halides in our tests, it missed measured formation enthalpies by 0.07 eV per atom and volumes by 1% on average. Its competing phases and elements may have used any of our builds. Put on one zero, their energies agreed within 0.13 meV per atom in nine of ten, but about one magnetic run in fifty ended in another state."}, "notes": ["The hull is built from a list of measured and predicted phases of these elements, in the same method. Most of those were relaxed by a learned potential and then loosely by DFT, which in a few left the potential's cell as it was.", "A label such as H1 counts that element's sites, in the structure's order.", "Our list of phases has no other structure of this formula, so none was compared.", "The gap in r²SCAN is typically 20 to 30% too narrow, by our tests."], "values": {"formation_energy_eV_per_atom": -2.077, "energy_above_hull_meV_per_atom": 0, "cohesive_energy_eV_per_atom": 4.96, "band_gap_eV": 6.13, "gap_is_direct": true, "least_direct_gap_eV": 6.13, "density_g_per_cm3": 2.97, "volume_Å3_per_atom": 11.33, "magnetic_order": "none", "dimensions_of_bonding": 3, "is_polar": false, "nearest_neighbours_Å": {"H–O": 0.98, "P–O": 1.49, "Ga–O": 1.9}, "neighbours": {"Ga": "6 O at 1.90 to 2.02 Å [GaO₆ octahedron, angles 86 to 95°]", "H1": "1 O at 0.98 Å, facing 1 O at 1.90 Å (O–H···O 172°)", "H2": "1 O at 0.99 Å, facing 1 O at 1.71 Å (O–H···O 165°)", "P1, P2 and P3": "4 O at 1.49 to 1.62 Å", "O1, O2, O3, O7, O9 and O10": "1 P at 1.49 to 1.50 Å and 1 Ga at 1.90 to 2.02 Å (P–O–Ga 129 to 140°)", "O4 and O8": "1 H at 0.98 to 0.99 Å and 1 P at 1.55 Å", "O5 and O6": "2 P at 1.58 to 1.62 Å (133 to 134° apart)"}, "lowest_mixture_of_other_formulas": [{"formula": "GaP3O9", "space_group": "Cc", "share_of_atoms": 0.406, "formation_energy_eV_per_atom": -2.287, "structure_is_from": "the Materials Project"}, {"formula": "GaHP2O7", "space_group": "P2_1/c", "share_of_atoms": 0.344, "formation_energy_eV_per_atom": -2.146, "structure_is_by_analogy": true}, {"formula": "H3PO4", "space_group": "P2_1/c", "share_of_atoms": 0.25, "formation_energy_eV_per_atom": -1.61, "structure_is_from": "the Materials Project"}], "energy_above_that_mixture_meV_per_atom": -8}, "measured": ["Measured at an unlisted temperature: a = 7.294 Å, b = 8.664 Å, c = 12.387 Å and β = 113.01° (Zhurnal Neorganicheskoi Khimii 36, 1415, 1991; COD 1534831). The relaxed volume is 0.6% larger. In the measured cell, the relaxed fractional coordinates put every atom but H within 0.08 Å of its measured place, and every H within 0.39 Å. A measured place of H is often rough, above all where it was found with X-rays, which hardly see H and put it too near the atom that it is bonded to.", "Measured: volume 11.26 Å³/atom (diffraction)."], "structure": {"cell": {"a": 7.316, "b": 8.697, "c": 12.389, "beta": 113.13}, "sites": [["Ga", "4e", 0.2496, 0.0679, 0.2056], ["H", "4e", 0.2505, 0.6802, 0.8882], ["H", "4e", 0.2253, 0.1373, 0.4443], ["P", "4e", 0.1421, 0.1122, 0.793], ["P", "4e", 0.2086, 0.6181, 0.478], ["P", "4e", 0.3546, 0.1081, 0.6359], ["O", "4e", 0.0121, 0.144, 0.0767], ["O", "4e", 0.0766, 0.5776, 0.7511], ["O", "4e", 0.1976, 0.2207, 0.3134], ["O", "4e", 0.205, 0.0817, 0.508], ["O", "4e", 0.2279, 0.039, 0.7062], ["O", "4e", 0.2587, 0.0275, 0.913], ["O", "4e", 0.3, 0.5828, 0.6063], ["O", "4e", 0.3245, 0.7442, 0.9565], ["O", "4e", 0.4009, 0.2258, 0.1689], ["O", "4e", 0.4669, 0.5069, 0.8383]], "relaxed_in": "r²SCAN", "before_relaxation": {"source": "a measured one from the Crystallography Open Database", "space_group": "P2_1/c", "cell": {"a": 7.294, "b": 8.664, "c": 12.387, "beta": 113.01}, "sites": [["Ga", "4e", 0.2468, 0.0723, 0.2048], ["H", "4e", 0.257, 0.69, 0.917], ["H", "4e", 0.273, 0.12, 0.468], ["P", "4e", 0.1433, 0.1064, 0.7928], ["P", "4e", 0.2114, 0.6202, 0.4797], ["P", "4e", 0.3556, 0.1032, 0.6358], ["O", "4e", 0.0077, 0.1487, 0.0748], ["O", "4e", 0.0738, 0.5698, 0.7497], ["O", "4e", 0.1981, 0.2257, 0.3128], ["O", "4e", 0.2108, 0.0759, 0.5077], ["O", "4e", 0.2273, 0.0342, 0.705], ["O", "4e", 0.2632, 0.0217, 0.9124], ["O", "4e", 0.2982, 0.5792, 0.6066], ["O", "4e", 0.3316, 0.7425, 0.9621], ["O", "4e", 0.398, 0.2295, 0.1673], ["O", "4e", 0.4638, 0.503, 0.8369]]}}, "notes_on_the_results": {"notes": ["DFT reaches this structure both by itself and after a learned potential has taken the relaxation's first steps. No distortion of lower symmetry was looked for, except any that an order of spins or orbitals brings, so the crystal may be unstable against one.", "Through its 6 O, Ga shares corners with 6 P. Through its 4 O, P1 shares corners with 2 Ga and 2 P (P–O–P 133 to 134°). Through their 4 O, P2 and P3 each share corners with 2 Ga and 1 P (P–O–P 133 to 134°).", "The formation energy is relative to α-Ga, H₂ molecules, black P (measured enthalpies usually start from red P or else from white P, which lies higher) and O₂ molecules.", "The relaxed crystal is itself among the listed phases, one from the Materials Project, and the Materials Project or the COD lists a sample in its space group.", "No moments survive from a start with parallel spins.", "The band gap is direct, at Γ. The valence bands are as high at the zone-boundary point k = (0.5, 0, 0), to within 0.01 eV. Here k is in the reciprocal axes of the conventional cell."]}, "run_times": {"relaxation_and_ground_state": ["The learned potential PET-MAD, first guess at the structure, which DFT may not use (64 atoms): 30 s on 4 vCPUs (AMD EPYC).", "r²SCAN single point, 3 runs (64 atoms): from 20 s (18 k-points, spin-polarised) to 22 s (60 k-points) on 16 vCPUs (AMD EPYC), summing to 63 s.", "r²SCAN relaxation, 2 runs (64 atoms, 9 steps): 22 s (12 k-points) and 26 s (18 k-points) on 16 vCPUs (AMD EPYC).", "r²SCAN single point with band energies, 2 runs (64 atoms, 18 k-points): 22 s (bands at 21 k-points) and 31 s (bands at 49 k-points) on 16 vCPUs (AMD EPYC).", "Together these used 46 vCPU-minutes."]}}